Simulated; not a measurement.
{"formula": "BaWO4", "space_group": "I4_1/a", "property": "band gap under pressure", "method": {"name": "r²SCAN, from cells of slightly less and more volume with the shape and atoms relaxed, at 0 K", "program": "dft", "known_error": "In our tests of r²SCAN on nine mostly stiff crystals without moments, the gap's dE/d ln V was on average 1.0 eV from the measured one and its dE/dP 7 meV per GPa, though a soft crystal's error per GPa can be many times that."}, "notes": ["The slopes leave out spin–orbit coupling, which can change them.", "The remaining notes are on the crystal's structure and ground state.", "In a wide-gap oxide of Ti, V, Nb, Ta, Mo or W, the gap in r²SCAN is typically 0 to 15% below the measured edge of absorption, by our tests."], "caution": "Some of these results are doubtful; see the notes after them.", "structure": {"origin_choice": 2, "cell": {"a": 5.644, "c": 12.683}, "sites": [["Ba", "4a", 0, 0.25, 0.125], ["W", "4b", 0, 0.25, 0.625], ["O", "16f", 0.125, 0.0197, 0.7036]], "relaxed_in": "r²SCAN", "starting_structure": "a calculated one from the Materials Project"}, "values": {"gap_slope_with_pressure_meV_per_GPa": -4.3, "gap_slope_with_log_volume_eV": 0.27, "least_direct_gap_slope_with_log_volume_eV": -0.21, "hydrostatic_bulk_modulus_GPa": 62.8}, "measured": ["The measured bulk modulus is 57 GPa, by high-pressure x-ray diffraction, on a powder (Panchal et al., arXiv:cond-mat/0310236, 2003).", "Crystals usually soften as they warm, so a modulus that is measured at room temperature tends to lie below the true one at 0 K.", "Measured: bulk modulus 57 GPa.", "Measured: bulk modulus 52 GPa (scheelite, 300 K, powder x-ray diffraction under pressure).", "Measured: pressure slope of the gap 8.9 meV/GPa (scheelite, direct gap)."], "ground_state": {"method": "r²SCAN", "program": "dft", "energy_above_hull_meV_per_atom": 0, "band_gap_eV": 5.25, "band_gap_with_spin_orbit_eV": 5.2, "magnetic_order": "none"}, "notes_on_the_results": {"notes": ["With 2% less and more volume (steps of 0.02 in ln V), and the shape and atoms relaxed, the pressure changes by +1.32 and −1.20 GPa, which is a bulk modulus of 62.8 GPa. Each 1% of volume changes a by 0.27% and c by 0.46%.", "The r²SCAN gap changes by −6 meV when squeezed and by +5 meV when stretched, so dE/d ln V is 0.27 eV and dE/dP is −4.3 meV per GPa.", "The least direct gap changes by +4 meV when squeezed and by −4 meV when stretched, so its dE/d ln V is −0.21 eV and its dE/dP is 3.4 meV per GPa.", "A slope of under 1 eV in the volume is within the method's error, so even its sign is unsure.", "The remaining notes are on the crystal's structure and ground state.", "The crystal's relaxation began in space group C2/c with 12 atoms in the primitive cell, and ended within 0.03 Å of the higher symmetry of space group I4_1/a."]}, "run_times": {"this_property": ["r²SCAN relaxation in a fixed cell, 9 runs (12 atoms, 180 k-points): from 7 s (1 step) to 57 s (6 steps) on 16 vCPUs (AMD EPYC), summing to 3.8 min.", "r²SCAN single point with band energies, 3 runs (12 atoms, 45 k-points, bands at 52 k-points): 9 to 10 s each on 4 vCPUs (AMD EPYC), summing to 28 s.", "Together these used 63 vCPU-minutes."]}}